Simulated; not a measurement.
{"formula": "HoCuS2", "space_group": "Pnma", "property": "point defect", "of": {"defect": "interstitial Cu"}, "method": {"name": "DD-RSH-CAM supercell at one k-point, with the atoms held where r²SCAN left them after a search in PBEsol, and corrected for its size", "program": "VASP 6.6.1, with our DFT code for the band gap and the permittivities, and pydefect 0.10.1 for the correction"}, "notes": ["Charges from +3 to −1 were calculated, in a supercell of 64 atoms whose images lie 10.0 Å apart. There, at one mean-value k-point, away from Γ, VASP relaxed eleven defect structures with PBEsol, and then, with r²SCAN, the best at each charge that the defect held. A relaxation stops, often at its first step in the second functional, once it is predicted to gain under 4 meV more in the first or 8 meV in the second, and that gain is counted. One that runs out of steps may have up to 50 meV left. The size correction (after Kumagai and Oba) uses a static permittivity of 13.4 to 16.3 by axis.", "Where Cu has a partly filled d or f shell, its levels are less sure, since its structures and spins come from semilocal functionals, and a hybrid too can misplace such a shell.", "Each charge's spin was chosen at a k-point that splits degenerate levels, and in PBEsol unless another came close there, so a higher one may be the true one. Only its likeliest places were calculated, so a lower one may have been missed. Only the nearest neighbours are listed, so longer bonds may be left out.", "The remaining notes are on the crystal's structure and ground state.", "Ho is calculated as trivalent, with its 4f electrons held in the core, so their moment and levels are left out. Its PAW file is pslibrary's, regenerated with an added f projector that was set by agreement with VASP.", "r²SCAN puts Cu's and Ag's filled d levels too high, so such a compound's gap is typically 0.6 to 1.1 eV too narrow, and can close."], "caution": "Some of these results are doubtful; see the notes after them.", "values": {"host_band_gap_eV": 3.04, "stable_charges": [1, 0], "transition_levels": [{"charges": "+1/0", "above_valence_band_eV": null, "below_conduction_band_eV": null}]}, "structure": {"cell": {"a": 13.345, "b": 3.925, "c": 6.225}, "sites": [["Ho", "4c", 0.1342, 0.25, 0.0009], ["Cu", "4c", 0.4562, 0.25, 0.1225], ["S", "4c", 0.2965, 0.25, 0.258], ["S", "4c", 0.4606, 0.25, 0.7452]], "relaxed_in": "r²SCAN", "starting_structure": "a measured one from the Crystallography Open Database"}, "ground_state": {"method": "r²SCAN", "program": "our DFT code", "energy_above_hull_meV_per_atom": 0, "magnetic_order_without_4f_moments": "none"}, "notes_on_the_results": {"notes": ["VASP then ran DD-RSH-CAM on three of the defect's structures and on the perfect cell, with the atoms held. Those are the states that were stable in r²SCAN or might become so, with any other spin that lay lowest in PBEsol but that neither of the two could hold, and the hybrid hasn't tested any other charge. The valence-band top is the perfect cell's highest level, moved by r²SCAN's step from its k-point to the true top, and the gap of 3.0 eV is DD-RSH-CAM's by our DFT code. The 4f electrons of Ho are held in the core, so any band edge, level or trapping that they would bring is left out. DD-RSH-CAM's share of exact exchange falls from 100% at short range to 14% at long range, which is the inverse of the crystal's electronic permittivity, and is half way between at 0.4 Å. In our tests DD-RSH-CAM gives Cu₂O its measured gap, but makes those of CuCl, CuBr and CuI 0.5 to 0.8 eV too wide.", "A carrier that is widely spread in r²SCAN isn't shown to be localised in the hybrid. In so small a cell its exchange with itself and the size correction then make its level too deep, so that isn't settled.", "As the Fermi level rises through the gap, the defect's charge goes from +1 to 0. (+1/0) isn't settled, and came out 2.90 eV above the valence-band top and 0.14 eV below the conduction-band bottom. No negative state was found to be stable in the gap (though the crossing (0/−1) lies only 0.08 eV inside the conduction band).", "Counting from the valence-band top, the study from r²SCAN's energies, in HSE06's gap of 2.6 eV, has (+1/0) not settled.", "At a charge of +1, it has 3 S at 2.24 to 2.27 Å. At a charge of 0, with one unpaired electron and 53% of the atoms' spin on five Ho and one Cu, it has 3 S at 2.26 to 2.35 Å and 2 Cu at 2.69 Å.", "At a charge of 0 the structure wasn't relaxed in the hybrid, and may spread the electron too far in so polar a crystal, so its level may be deeper."], "on_the_method": {"known_error": "This sort of defect wasn't checked systematically, but donors' levels deeper than 0.1 eV were 0.4 eV from measured ones on average, and anion vacancies' 0.2 eV."}}, "run_times": {"this_property": ["Our DFT code, r²SCAN DFPT permittivity and Born charges with their ground state (16 atoms, 48 k-points, 384-point k-mesh for the field's response in a reduced basis): 3.8 min on 16 vCPUs (AMD EPYC).", "Our DFT code, RPA@r²SCAN dielectric matrix at one q-point with its ground state (16 atoms, 4 k-points, 1,360 empty bands, 150 eV screening cutoff): 52 s on 16 vCPUs (AMD EPYC).", "Our DFT code, DD-RSH-CAM single point (16 atoms, 30 k-points): 90 s on 16 vCPUs (AMD EPYC).", "Our DFT code, DD-RSH-CAM's screened stand-in single point with band energies (16 atoms, 30 k-points, bands at 4 k-points): 2.4 min on 16 vCPUs (AMD EPYC).", "Our DFT code, r²SCAN single point (16 atoms, 30 k-points): 13 s on 4 vCPUs (AMD EPYC).", "Our DFT code, HSE06 single point with band energies (16 atoms, 30 k-points, bands at 4 k-points): 3.0 min on 16 vCPUs (AMD EPYC).", "Our DFT code, r²SCAN single point with band energies (16 atoms, 64 k-points, bands at 4 k-points): 20 s on 4 vCPUs (AMD EPYC).", "Our DFT code, r²SCAN DFPT Γ-point phonons, permittivity and Born charges with their ground state (16 atoms, 48 k-points, 384-point k-mesh for the field's response in a reduced basis): 8.2 min on 16 vCPUs (AMD EPYC).", "pydefect, finite-size charge corrections, 18 runs: 2 to 3 s each on 4 vCPUs, summing to 40 s.", "Its runs, timed or not, include those on the perfect crystal, and the semilocal search for the defect's structures."]}}